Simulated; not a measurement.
{"formula": "Ba2MgZn4Ga3", "space_group": "P-4m2", "property": "orbital make-up of the electronic states", "method": {"name": "r²SCAN, with Löwdin's projections of the states", "program": "our DFT code", "known_error": "In our tests on 61 crystals, our DFT code and VASP agreed within 0.05 eV on a centre and 1 point on a share nine times in ten, but another choice of orbitals often changes a share by 10 to 60% of itself, and typically moves a centre by 0.1 eV, or by 0.3 for an early metal's d and 0.7 for a metal's p."}, "notes": ["Our DFT code projects the states on free atoms' orbitals, made orthogonal by Löwdin's method, and our own script averages over energy, so counts and shares are approximate.", "A shell's centre is the mean energy of the middle 80% of its filled states, over all its element's atoms, and its marks are the means around their 10% and 90% points. Its count includes its share of the bonds, so a formally empty shell has one too.", "In our tests against measurement (in arXiv:1505.05245 and arXiv:2007.11150), r²SCAN put the d states of Zn and Cd 1.6 to 3.2 eV too high.", "Energies are from the Fermi level, and states are counted down to −17 eV. A shell may have gaps between its marks, so its centre is a mean and needn't be a level. Weight in a distant band can pull a mark far out, and the centre too.", "Densities of states are of both spins, and are converged to about 5%, except beside narrow peaks and in dips. Those at the Fermi level are averaged over about 0.1 eV, so beside a steep edge they take in its tail.", "The rest of the states lies in shells that aren't named, such as most elements' outer s, or in no orbital, as between the atoms. Most metals' empty p shells aren't projected on, so their neighbours' counts and shares take in part of that weight.", "The empty d shell of Ba is projected on for the shares, and not for the counts.", "The d shell of Ba is wide enough to take in part of the neighbours' states, so its weight at the Fermi level can be too high.", "These states are calculated without spin–orbit coupling, which would split Ba 5p."], "caution": "The crystal's structure or ground state is in some doubt; see the notes after the results.", "structure": {"cell": {"a": 4.518, "c": 11.101}, "sites": [["Ba", "2g", 0, 0.5, 0.2595], ["Mg", "1a", 0, 0, 0], ["Zn", "1c", 0.5, 0.5, 0.5], ["Zn", "1d", 0, 0, 0.5], ["Zn", "2g", 0, 0.5, 0.8641], ["Ga", "1b", 0.5, 0.5, 0], ["Ga", "2g", 0, 0.5, 0.6233]], "relaxed_in": "r²SCAN", "starting_structure": "a calculated one from the Alexandria database"}, "values": {"filled_shells": {"Ba 5p": {"electrons_per_atom": 6.0, "centre_eV": -13.39, "lower_mark_eV": -13.5, "upper_mark_eV": -12.7}, "Zn 3d": {"electrons_per_atom": 10.0, "centre_eV": -7.29, "lower_mark_eV": -7.5, "upper_mark_eV": -7.1}, "Ga 4s": {"electrons_per_atom": 1.6, "centre_eV": -5.96, "lower_mark_eV": -8.1, "upper_mark_eV": -2.3}, "Ga 4p": {"electrons_per_atom": 3.3, "centre_eV": -1.96, "lower_mark_eV": -6.0, "upper_mark_eV": -0.3}}, "states_at_the_fermi_level_per_eV_per_atom": 0.44, "mean_states_per_eV_per_atom_in_ranges_from_the_fermi_level": {"−1.5 to 0 eV": 0.52, "−0.3 to 0 eV": 0.49, "0 to 0.3 eV": 0.46, "0 to 1.5 eV": 0.32}, "shares_at_the_fermi_level_percent": {"Ga 4p": 43, "Ba 5d": 32, "Ga 4s": 2, "Zn 3d": 1, "the rest": 22}, "states_at_the_fermi_level_per_eV_per_atom_of_its_element": {"Ba 5d": 0.7, "Zn 3d": 0.012, "Ga 4s": 0.027, "Ga 4p": 0.63}}, "ground_state": {"method": "r²SCAN", "program": "our DFT code", "energy_above_hull_meV_per_atom": 53, "magnetic_order": "ferromagnetic", "kind_of_order_is_decided_in_this_method": false}, "notes_on_the_results": {"notes": ["Within 1.5 eV of the Fermi level the density of states, per eV and atom and averaged over about 0.1 eV, is highest (0.69) at −0.65 eV. It stays above half of that from −1.48 to +0.58 eV. Within 1.5 eV of the Fermi level it is lowest (0.21) at the upper end of that range.", "The remaining notes are on the crystal's structure and ground state.", "The magnetic order is undecided, since no order with opposed spins was tried. DFT often gives a metal weak moments that the real one lacks, so this one's may not be real."]}, "run_times": {"this_property": ["Our DFT code, r²SCAN single point with density of states, 2 runs (10 atoms, 256 k-points, 1,350-point k-mesh for the density of states, spin-polarised): 85 to 92 s each on 16 vCPUs (AMD EPYC).", "Of these, the runs added for the analysis of the shells (methods run: r²SCAN) used 23 vCPU-minutes.", "Of these, the runs added for the analysis of the Fermi level (methods run: r²SCAN) used 25 vCPU-minutes.", "A calculation may also rest on runs that weren't added for it."]}}